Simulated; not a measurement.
{"formula": "Ag4HgGe2S7", "space_group": "Cc", "property": "surface energy and band edges", "of": {"face": "(1 0 0)", "terminations": ["half a plane of Ag, with S at 1.16 Å beneath it as cut", "half a plane of Ag, with S at 0.87 Å and Ag at 1.13 Å beneath it as cut"]}, "method": {"name": "r²SCAN on a slab", "program": "dft"}, "notes": ["The cut leaves half of one plane on each side, and a face that ends in a whole plane can have very different values.", "The cut breaks 8.3 Ag–S (2.52 to 2.72 Å), 2.8 Hg–S (2.50 Å) and 1.4 Ag–Ag (3.24 Å) bonds per nm², for the two new faces together.", "The Ag–Ag pairs were taken for bonds by their distances alone. Here those atoms are at most weakly bonded to each other, so those pairs are better read as contacts.", "The slab's two sides differ, so its energy and stress are their means, and any pair of numbers is in the order of the terminations.", "The slab is bare and stoichiometric. A learned potential (PET-OMat) chose its cut.", "The values leave out spin–orbit coupling.", "The remaining notes are on the crystal's structure and ground state.", "r²SCAN puts Cu's and Ag's filled d levels too high, so such a compound's gap is typically 0.6 to 1.1 eV too narrow, and can close."], "caution": "Some of these results are doubtful; see the notes after them.", "structure": {"cell": {"a": 17.621, "b": 6.818, "c": 10.585, "beta": 92.79}, "sites": [["Ag", "4a", 0, 0.1067, 0], ["Ag", "4a", 0.0644, 0.2815, 0.3645], ["Ag", "4a", 0.2144, 0.3136, 0.0716], ["Ag", "4a", 0.2775, 0.1711, 0.4555], ["Hg", "4a", 0.4293, 0.1648, 0.186], ["Ge", "4a", 0.1385, 0.179, 0.7119], ["Ge", "4a", 0.3487, 0.3291, 0.7844], ["S", "4a", 0.0495, 0.3299, 0.8215], ["S", "4a", 0.1074, 0.1254, 0.1683], ["S", "4a", 0.1638, 0.3384, 0.5404], ["S", "4a", 0.2439, 0.1703, 0.8556], ["S", "4a", 0.3147, 0.3594, 0.2522], ["S", "4a", 0.3902, 0.1855, 0.6122], ["S", "4a", 0.4342, 0.2882, 0.9418]], "relaxed_in": "r²SCAN", "starting_structure": "a calculated one from the Materials Project", "slab": {"atoms": 168, "thickness_A": 26.4, "surface_cell": {"a": 10.58, "b": 13.64, "gamma": 90.0}}}, "values": {"mean_surface_energy_J_per_m2": null, "ionisation_energy_eV": null, "electron_affinity_eV": null}, "ground_state": {"method": "r²SCAN", "program": "dft", "energy_above_hull_meV_per_atom": 3, "magnetic_order": "none"}, "notes_on_the_results": {"notes": ["As cut, the slab has an electric field inside, from a polar cut or from charge that passes between its sides, and it wasn't relaxed. Another termination of this face needn't have one. Such a field tilts a slab's levels, and makes its energy depend on its thickness. So its figures are unreliable, and none is given as a value."], "on_the_method": {"known_error": "None applies, since it gives no value."}}, "run_times": {"this_property": ["The learned potential PET-OMat, first guess at the structure, which DFT may not use (28 atoms): 10 s on 4 vCPUs (AMD EPYC).", "The learned potential PET-OMat, screening and relaxations of candidate slabs, 7 runs: from 80 s (at most 128 atoms, 1 face) to 13 min (at most 128 atoms, 16 faces) on 16 vCPUs, summing to 32 min.", "r²SCAN single point, 45 runs: from 29 s (28 atoms, 54 k-points) to 16 min (168 atoms, 24 k-points, cell with vacuum) on 16 vCPUs (AMD EPYC), summing to 3.3 h.", "r²SCAN relaxation in a fixed cell, 4 runs (cell with vacuum): from 2.7 min (84 atoms, 4 k-points, 8 steps) to 13 min (140 atoms, 9 k-points, 11 steps) on 16 vCPUs (AMD EPYC), summing to 24 min.", "r²SCAN single point with band energies, 2 runs: 19 s (28 atoms, 30 k-points, bands at 1 k-point) and 15 min (140 atoms, 20 k-points, bands at 14 k-points, cell with vacuum) on 16 vCPUs (AMD EPYC).", "HSE06 single point with band energies (28 atoms, 30 k-points, bands at 3 k-points): 1.7 min on 32 vCPUs (AMD EPYC).", "HSE06 single point (84 atoms, 4 k-points, cell with vacuum): 3.6 h on 32 vCPUs (Intel Xeon).", "Together these used 186 vCPU-hours.", "These runs were for 12 cuts of its faces together."]}}